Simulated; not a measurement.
{"formula": "Y2Fe2Al2C", "space_group": "C2/m", "property": "magnetocrystalline anisotropy and orbital moments", "method": {"name": "r²SCAN with spin–orbit coupling, in the projected form, by second variation, summed by tetrahedra", "program": "dft", "known_error": "On 20 ferromagnetic metals in our tests, given their measured structures and orders, it had the measured easy direction for 16 and the anisotropy constant within a factor of two for 10, but another order can reverse its sign. r²SCAN has no unique form for spins that can tilt. On 60 random magnets with small cells, in the DFT code but with smearing, older PAW data and coarser k-meshes, the spin–orbit part in its multicollinear form, which we trust less, differed from the projected form's by a median of 21%, and had the other sign for 6. In the projected form, second variation came within 10% of self-consistent runs for 56 of the 58 of those that had both."}, "notes": ["These values belong to the calculated collinear order, which may well not be the real one, and another order would have others.", "The anisotropy is for 0 K, and includes the dipolar energy. We haven't tested the orbital moments against measurements.", "The remaining notes are on the crystal's structure and ground state.", "r²SCAN puts the magnetic metals Cr, Fe and Co too low in energy beside many of their compounds, so one that has been made can seem unstable, most of all where that element is among its competing phases.", "r²SCAN can give a metal moments that are too large, or that the real one lacks, and can choose the wrong order."], "caution": "The crystal's structure or ground state is in some doubt; see the notes after the results.", "structure": {"cell": {"a": 12.335, "b": 3.615, "c": 7.455, "beta": 133.16}, "sites": [["Y", "4i", 0.4347, 0, 0.1428], ["Fe", "4i", 0.1908, 0, 0.3192], ["Al", "4i", 0.1421, 0, 0.6072], ["C", "2a", 0, 0, 0]], "relaxed_in": "r²SCAN", "starting_structure": "a calculated one, made by putting other elements into a structure from the Materials Project or the Crystallography Open Database and relaxing it with the learned potential PET-OMat"}, "values": {"anisotropy_constant_MJ_per_m3": 0.65, "anisotropy_energy_meV_per_magnetic_atom": 0.25, "easy_axis": "[0.69 0 1]", "hard_axis": "[−0.30 0 1]", "direction_is_clear_of_the_k_point_error": true, "orbital_moments_μB": {"spins along [0.69 0 1]": {"Fe": 0.057, "Al": -0.003}, "spins along b": {"Fe": 0.043, "Al": -0.002}}}, "ground_state": {"method": "r²SCAN", "program": "dft", "energy_above_hull_meV_per_atom": 73, "magnetic_order": "antiferromagnetic"}, "notes_on_the_results": {"notes": ["In the calculated order, spins are parallel out to 3.62 Å, and opposed in all of the Fe–Fe pairs at 3.76 Å and in all at 5.22 Å. The real crystal's pattern can be another.", "Spin–orbit coupling is added to the collinear state by second variation. In r²SCAN the spin moments within atomic spheres are Fe ±2.22, Al ±0.06 μB.", "The easiest direction is [0.69 0 1]. Spins along b cost 0.246 meV per magnetic atom more, and along [−0.30 0 1], the hardest, 0.369. The barrier between the first two is K = 0.65 MJ/m³, to within about 0.01 from the k-points and how they are summed.", "In meV per magnetic atom, the energy along b less that along [0.69 0 1] is made of +0.289 from spin–orbit coupling in second variation with smearing, +0.000 from removing the smearing and −0.043 from the dipolar fields between the atoms (without a sample's shape). Half the change in each element's spin–orbit energy is Y +0.030, Fe +0.258, Al +0.004, C −0.004. That splits what two elements cause together equally between them, and would add up to the first part if second order were exact.", "Orbital moments are means over a site's atoms, projected on orthogonalised (Löwdin) atomic orbitals, in second variation, and positive where parallel to the atom's spin.", "The dipolar part is summed over the spin density of the run without spin–orbit coupling. It leaves out each atom's field on itself, taking an atom to be all the points that lie nearest to it. With touching spheres as the atoms, it would be −0.047 meV per magnetic atom, in place of −0.043.", "In its projected form, r²SCAN sees the spin density only along the direction that is being tested, so a tilt of the spins away from that direction has no exchange field.", "The finest k-mesh has 1,440 points. The directions' energies are summed on it by tetrahedra, which have no smearing but converge more slowly with the k-mesh. The density, the spin and orbital moments and the elements' shares have a Gaussian smearing of 0.1 eV. The PAW data and the cutoff, of 561 eV, are the defaults of the DFT code.", "The remaining notes are on the crystal's structure and ground state.", "The crystal's relaxation moved far from the starting structure."]}, "run_times": {"this_property": ["r²SCAN single point (14 atoms, 180 k-points, spin-polarised): 34 s on 8 vCPUs (Intel Xeon).", "NumPy and SciPy, dipolar sum over the spin density: 6 s on 8 vCPUs (Intel Xeon).", "r²SCAN single point with force-theorem magnetic anisotropy, continued from the converged state (14 atoms, 180 k-points, 1,440-point k-mesh for the non-self-consistent bands, spin-polarised): 5.4 min on 8 vCPUs (Intel Xeon).", "Together these used 48 vCPU-minutes."]}}